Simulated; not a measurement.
{"formula": "Mg3Al2Si3O12", "space_group": "Ia-3d", "property": "refractive index and optical absorption", "method": {"name": "r²SCAN by independent particles, moved to HSE06's gap, without excitons, local fields, phonons or spin–orbit coupling", "program": "dft", "known_error": "In our tests on 54 crystals with direct gaps over 1.2 eV, it missed the refractive index measured below the gap by 3% on average, while Abbe numbers were about a quarter too high, and absorption near the edge was often only half the measured."}, "notes": ["The onsets share the error of HSE06's gap. In our tests on 19 crystals other than halides to which it gave over 6 eV, HSE06 missed the measured gap, mostly an edge of absorption, by 0.65 eV on average, and was usually too narrow.", "The remaining notes are on the crystal's structure and ground state.", "The gap in r²SCAN is typically 20 to 30% too narrow, by our tests."], "structure": {"cell": {"a": 11.449}, "sites": [["Mg", "24c", 0.125, 0, 0.25], ["Al", "16a", 0, 0, 0], ["Si", "24d", 0.375, 0, 0.25], ["O", "96h", 0.033, 0.5506, 0.3467]], "relaxed_in": "r²SCAN", "starting_structure": "a measured one from the Crystallography Open Database"}, "values": {"refractive_index_at_long_wavelengths": 1.68, "electronic_permittivity": 2.81, "refractive_index_at_589_nm": 1.69, "abbe_number": 84, "onset_of_direct_absorption_at_1_per_μm_eV": 7.71, "onset_above_band_gap_eV": 0.65, "onset_of_direct_absorption_at_10_per_μm_eV": 8.13, "direct_absorption_at_589_nm_per_μm": 0, "efficiency_of_an_ideal_solar_cell_0.5_μm_thick_by_direct_absorption_percent": 0.0}, "measured": ["The measured refractive index is 1.714, for sodium light, at 298 K, by matching an immersion liquid, on synthetic crystals (Skinner, 1956).", "An index that is measured with visible or near-infrared light lies above its long-wavelength limit, and the more so the nearer the light is to the gap.", "Measured: refractive index 1.71 (pyrope, natural gem variety (Cape ruby)).", "Measured: refractive index 1.714 (garnet (pyrope), at 589 nm, pure synthetic).", "Measured: refractive index 1.705 (pyrope, single crystal, at 589 nm)."], "ground_state": {"method": "r²SCAN", "program": "dft", "energy_above_hull_meV_per_atom": 17, "magnetic_order": "none"}, "notes_on_the_results": {"notes": ["Every transition is moved up by 1.01 eV, which makes the least direct gap 7.11 eV, as in HSE06. The band gap in HSE06 is 7.06 eV, and without phonons nothing is absorbed between the two.", "The transition across r²SCAN's least direct gap, at Γ, is forbidden or nearly so: its Kane energy 2|p|²/m is under 0.01 eV. The first transition at that point whose mean Kane energy is 1 eV or more lies 0.65 eV higher.", "Direct absorption that is under 1 per μm, but can still matter in a thick piece, begins at the least direct gap of 7.11 eV."]}, "run_times": {"this_property": ["HSE06 single point with band energies (80 atoms, 2×2×2 k-mesh, bands at 1 k-point): 31 s on 32 vCPUs (Intel Xeon).", "r²SCAN single point with independent-particle optics, 2 runs (80 atoms, 3×3×3 k-mesh): 13 s (1 k-point for the optics, 136 empty bands) and 4.5 min (197 empty bands) on 16 vCPUs (AMD EPYC).", "Together these used 93 vCPU-minutes."]}}